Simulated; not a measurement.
{"material": "AlN with Mg on 25% of the cation sites and Ti on 25% of the cation sites, stress-free", "series": ["AlN with n Mg on cation sites and n Ti on cation sites, in a cell of 48 formula units, stress-free: the number n changes", "AlN with 12 X on cation sites and 12 Ti on cation sites, in a cell of 48 formula units, stress-free: the element X changes", "AlN with 12 Mg on cation sites and 12 X on cation sites, in a cell of 48 formula units, stress-free: the element X changes"], "method": "Plane-wave PAW DFT in our DFT code, with static nuclei, in a neutral periodic cell of 48 formula units, Al24Mg12Ti12N48. Structures were searched with the learned potential PET-MAD, which also proposed the steps, and relaxed on r²SCAN+rVV10's forces at the k-point (¼, ¼, ¼). Values in r²SCAN, PBEsol and LDA are each relaxed again in that functional, on its own lattice, and HSE06's are single points on the r²SCAN+rVV10 structures. Energies, gaps and charges are taken on four k-points that include Γ, after a search for lower electronic states, which also tries spin in the main method, and in the others if the gap is narrow. A gap is between the last filled and the first empty level there, a defect's included. The smooth cutoff is centred at 570 eV, or 510 eV in HSE06. The cell's size and c/a are free, and it keeps its hexagonal shape. The cations are in one fixed quasi-random arrangement. Coordinations are Hoppe's effective ones, with their weighted bond lengths. The dopants' and vacancies' sites aren't searched again in the reversed state, so it can differ in energy. Uniform reversal is a climbing elastic band on which the columns of atoms along c are held in step. The atoms are otherwise free. A barrier is its top over the starting state. That top wasn't tested for a second unstable direction, so a lower way may lie beside it. The polarisation is half the charge that a reversal moves along c, by Berry phases. Those phases, and the images' and the reversed state's energies, are at (¼, ¼, ¼). The steepest slope is the field along c at which the band's own path would run downhill throughout. Nothing is relaxed in a field, so it only estimates the intrinsic coercive field. Real films switch by nuclei and moving walls, at lower fields. The free path holds no atoms, and its barrier depends on the cell's size. It was searched with PET-MAD, on which its way between the saddles rests. The other methods have only the saddle that is highest in the main one.", "known_errors": ["The checks against measurements give mean differences, for r²SCAN+rVV10 unless another method is named. Our marks were set beforehand. A value's is in brackets, and changes between compositions or stresses have to be within 50% of their size, with 80% going the right way.", "The polarisation, against the remanent one of AlScN, AlBN, AlYN, AlGdN, GaScN and ZnMgO films: 7% off on 15 values (mark 10%); the changes are 37% off; 6 of 6 go the right way. This met our marks.", "The steepest slope of a uniform reversal's energy against its polarisation, in stress-free cells, against alloy films' coercive fields: 4.0 times as large on 9 values (mark 50%). This missed our marks. In clamped AlScN it's 6 times. Films switch by nuclei and moving walls.", "That slope's relative changes, against those of coercive fields: the changes are 39% off; 12 of 14 go the right way. This met our marks.", "Barriers have no measured values. Other dopants weren't checked, nor the effects of vacancies.", "VASP's r²SCAN+rVV10 differs by 1% on 6 barriers (of 228 meV per formula unit on average).", "In undoped crystals, on 24 barriers (of 409 meV per formula unit on average), the differences from the RPA are 3% for r²SCAN+rVV10, 4% for r²SCAN, 8% for PBEsol, 4% for LDA and 2% for HSE06.", "The free path is searched twice, the second time harder, and the lower sound one is kept. ", "Our DFT code warns that the Berry phases' mesh is coarse, but 2×2×4 k-points changed 7 polarisations by 0.2% at most.", "Another quasi-random arrangement of the dopants changed 12 uniform barriers by 4% on average, and 19 meV per formula unit at most."], "doubts": ["Some of these results are doubtful; see the notes after them."], "starting_state": {"r²SCAN+rVV10": {"a_A": 3.23, "c_A": 5.011, "c_over_a": 1.551, "mean_u": 0.39, "least_and_most_buckling_of_a_column_A": [0.39, 0.65], "volume_per_cation_site_A3": 22.64, "by_element": {"Al": {"coordination": 3.9, "bond_A": 1.897, "bader_charge_e": 2.5}, "Mg": {"coordination": 3.9, "bond_A": 2.062, "bader_charge_e": 1.7}, "Ti": {"coordination": 3.8, "bond_A": 1.915, "bader_charge_e": 2.02}, "N": {"coordination": 3.8, "bond_A": 1.929, "bader_charge_e": -2.18}}}, "gap_eV": {"r²SCAN+rVV10": 1.65, "HSE06": 2.5}}, "uniform_reversal": {"by the layered hexagonal structure": {"motion": "Each buckled layer flattens, and buckles the other way.", "barrier_meV_per_formula_unit": {"r²SCAN+rVV10": 42.4, "r²SCAN": 50.4, "HSE06": 47.4}, "polarisation_uC_per_cm2": {"r²SCAN+rVV10": 115.0, "r²SCAN": 115.4, "PBEsol": 113.2, "LDA": 113.9}, "steepest_slope_as_a_field_there_and_back_MV_per_cm": {"r²SCAN+rVV10": [9.1, 7.3], "r²SCAN": [10.3, 8.4], "PBEsol": [6.9, 6.1], "LDA": [6.6, 7.2]}, "reversed_state's_energy_meV_per_formula_unit": {"r²SCAN+rVV10": 9.8, "r²SCAN": 10.6, "PBEsol": 8.6, "LDA": 7.3}, "r²SCAN+rVV10": {"anions'_mean_travel_against_the_cations_A": 1.076, "effective_charge_of_an_anion_over_that_travel_e": -3.02, "images": {"charge_switched_uC_per_cm2": [0.0, 7.3, 17.8, 32.8, 53.6, 80.2, 109.5, 149.2, 180.2, 197.3, 211.4, 222.0, 230.1], "energy_meV_per_formula_unit": [0.0, 5.6, 19.0, 34.4, 42.0, 33.1, 14.3, 29.6, 42.2, 37.2, 25.7, 14.7, 9.8], "largest_force_left_eV_per_A": 0.07}}, "top": {"r²SCAN+rVV10": {"a_A": 3.339, "c_A": 4.493, "c_over_a": 1.346, "mean_u": 0.5544, "least_and_most_buckling_of_a_column_A": [-0.3, -0.06], "volume_per_cation_site_A3": 21.69, "by_element": {"Al": {"coordination": 4.0, "bond_A": 1.911, "bader_charge_e": 2.51}, "Mg": {"coordination": 4.3, "bond_A": 2.075, "bader_charge_e": 1.7}, "Ti": {"coordination": 4.1, "bond_A": 1.95, "bader_charge_e": 2.04}, "N": {"coordination": 3.9, "bond_A": 1.949, "bader_charge_e": -2.19}}}, "gap_eV": {"r²SCAN+rVV10": 1.22, "HSE06": 2.07}}}}, "lowest_free_path_found": {"search": "PET-MAD relaxed 10 paths, towards 1 reversed state. The one that was kept, by its r²SCAN+rVV10 top, began as the route by the layered hexagonal structure, taken as a moving front. It has 2 high summits in PET-MAD, of which r²SCAN+rVV10 refined 1.", "barrier_meV_per_formula_unit": {"r²SCAN+rVV10": 37.2, "r²SCAN": 45.0, "PBEsol": 23.6, "LDA": 16.7, "HSE06": 42.0}, "note": "Its columns are in step at its top, as at a saddle of uniform reversal, though a single atom can lead the motion there. That top is lower than the bands above found.", "r²SCAN+rVV10": {"barrier_eV_per_cell": 1.79, "columns_at_the_top": {"under a fifth of the way": 0, "on their way": 21, "over four fifths of the way": 3}}, "top": {"r²SCAN+rVV10": {"a_A": 3.338, "c_A": 4.503, "c_over_a": 1.349, "mean_u": 0.5539, "least_and_most_buckling_of_a_column_A": [-0.34, -0.04], "volume_per_cation_site_A3": 21.72, "by_element": {"Al": {"coordination": 4.0, "bond_A": 1.908, "bader_charge_e": 2.51}, "Mg": {"coordination": 4.3, "bond_A": 2.087, "bader_charge_e": 1.71}, "Ti": {"coordination": 4.1, "bond_A": 1.949, "bader_charge_e": 2.04}, "N": {"coordination": 3.9, "bond_A": 1.948, "bader_charge_e": -2.19}}}, "gap_eV": {"r²SCAN+rVV10": 1.22, "HSE06": 2.07}}}, "changes": {"from": "AlN, stress-free", "the barrier to uniform reversal by the layered hexagonal structure, in meV per formula unit": {"r²SCAN+rVV10": -183.8, "r²SCAN": -184.4, "HSE06": -176.2, "methods_agree_on_the_sign": "yes"}, "the barrier on the lowest free path found, in meV per formula unit": {"r²SCAN+rVV10": -57.8, "r²SCAN": -46.4, "PBEsol": -68.9, "LDA": -79.3, "HSE06": -50.0, "methods_agree_on_the_sign": "yes", "note": "The two paths differ in kind, as only one has its rows in step at its top."}, "the polarisation that reverses by the layered hexagonal structure, in μC/cm²": {"r²SCAN+rVV10": -20.0, "r²SCAN": -19.3, "PBEsol": -20.6, "LDA": -22.1, "methods_agree_on_the_sign": "yes"}}, "r²SCAN+rVV10_structure_at_the_top_by_the_layered_hexagonal_structure": {"cell_A": [[10.018, 0.0, 0.0], [0.0, 11.567, 0.0], [0.0, 0.0, 8.986]], "fractional_positions": {"Al": "0.9960 0.0054 0.9658; 0.1604 0.2492 0.9641; 0.9919 0.0004 0.4442; 0.1674 0.2454 0.4439; 0.0007 0.1713 0.7065; 0.1564 0.4110 0.7019; 0.9964 0.6672 0.2109; 0.9949 0.4986 0.4484; 0.9941 0.6593 0.7042; 0.3334 0.1655 0.2080; 0.4997 0.4172 0.2040; 0.4970 0.2506 0.4592; 0.5015 0.9224 0.2064; 0.5050 0.9219 0.7087; 0.8359 0.2472 0.9476; 0.6755 0.9980 0.4582; 0.8365 0.2472 0.4674; 0.6685 0.1668 0.6983; 0.8345 0.4157 0.6990; 0.6681 0.4964 0.9440; 0.8336 0.9168 0.1876; 0.6672 0.4963 0.4709; 0.8366 0.7559 0.4626; 0.6782 0.6654 0.7010", "Mg": "0.9999 0.1646 0.2087; 0.1677 0.4141 0.2165; 0.1685 0.9211 0.2114; 0.1646 0.9227 0.7109; 0.3333 0.0006 0.9543; 0.3353 0.0061 0.4662; 0.3303 0.1679 0.7096; 0.5022 0.4154 0.7154; 0.3290 0.4977 0.9527; 0.3342 0.6684 0.7108; 0.6680 0.0043 0.9598; 0.8352 0.7476 0.9564", "Ti": "0.9998 0.4959 0.9660; 0.1622 0.7546 0.9485; 0.1590 0.7527 0.4683; 0.5026 0.2510 0.9563; 0.5075 0.7501 0.9529; 0.3334 0.6648 0.2162; 0.3325 0.4934 0.4849; 0.5077 0.7539 0.4679; 0.6658 0.1670 0.2197; 0.8259 0.4146 0.2166; 0.6716 0.6647 0.2178; 0.8363 0.9214 0.7255", "N": "0.9848 0.9938 0.2345; 0.1744 0.2436 0.2315; 0.9993 0.1654 0.4893; 0.1547 0.4156 0.4804; 0.9880 0.0114 0.7402; 0.1528 0.2565 0.7436; 0.9942 0.1689 0.9789; 0.1534 0.4146 0.9854; 0.9843 0.5055 0.2337; 0.1630 0.7351 0.2452; 0.9915 0.6607 0.4832; 0.1483 0.9097 0.4799; 0.9937 0.4974 0.7394; 0.1516 0.7410 0.7327; 0.0071 0.6610 0.9944; 0.1512 0.9117 0.9805; 0.3491 0.0050 0.2349; 0.5025 0.2543 0.2339; 0.3343 0.1845 0.4813; 0.5047 0.4153 0.4810; 0.3464 0.9923 0.7285; 0.5165 0.2452 0.7454; 0.3335 0.1809 0.9902; 0.5103 0.4193 0.9892; 0.3445 0.5053 0.2417; 0.5076 0.7531 0.2435; 0.3373 0.6707 0.4783; 0.5191 0.9109 0.4866; 0.3190 0.4938 0.7086; 0.5202 0.7512 0.7333; 0.3360 0.6771 0.9947; 0.5076 0.9037 0.9909; 0.6701 0.9947 0.2412; 0.8254 0.2547 0.2487; 0.6670 0.1658 0.4778; 0.8336 0.4154 0.4823; 0.6684 0.0062 0.7278; 0.8296 0.2533 0.7277; 0.6747 0.1760 0.0008; 0.8259 0.4108 0.9925; 0.6618 0.4981 0.2486; 0.8352 0.7526 0.2428; 0.6747 0.6637 0.4779; 0.8342 0.9160 0.4973; 0.6807 0.5060 0.7296; 0.8367 0.7440 0.7264; 0.6651 0.6538 0.0000; 0.8394 0.9182 0.9765"}}, "notes_on_the_results": {"doubts": ["The free path reaches the same state as the route by the layered hexagonal structure over a lower top whose rows are also in step, so that band's barrier may be only an upper bound. The rest of the free path needn't be uniform, though."]}, "run_times": ["one route's r²SCAN+rVV10 relaxations and elastic bands in our DFT code, with starts and steps from PET-MAD (96 atoms): 816 s on 8 vCPUs (AMD EPYC).", "a search for paths with PET-MAD, and its r²SCAN+rVV10 saddles in our DFT code, 2 runs (96 atoms): 2,444 to 4,524 s each on 16 vCPUs (Intel Xeon).", "r²SCAN+rVV10 single points in our DFT code, with a search for lower electronic states and Bader charges (96 atoms): 460 s on 16 vCPUs (AMD EPYC).", "the phases, bands and saddle relaxed again in r²SCAN, in our DFT code, with steps from PET-MAD (96 atoms): 799 s on 8 vCPUs (AMD EPYC).", "r²SCAN single points in our DFT code, with a search for lower electronic states (96 atoms): 242 s on 16 vCPUs (AMD EPYC).", "the phases, bands and saddle relaxed again in PBEsol, in our DFT code, with steps from PET-MAD (96 atoms): 595 s on 8 vCPUs (AMD EPYC).", "PBEsol single points in our DFT code, with a search for lower electronic states (96 atoms): 129 s on 16 vCPUs (AMD EPYC).", "the phases, bands and saddle relaxed again in LDA, in our DFT code, with steps from PET-MAD (96 atoms): 552 s on 8 vCPUs (AMD EPYC).", "LDA single points in our DFT code, with a search for lower electronic states (96 atoms): 107 s on 16 vCPUs (AMD EPYC).", "HSE06 single points in our DFT code, with a search for lower electronic states (96 atoms): 163 s on one H200.", "r²SCAN+rVV10 single points in our DFT code, with a search for lower electronic states and Berry phases (96 atoms): 309 s on 16 vCPUs (AMD EPYC).", "r²SCAN single points in our DFT code, with a search for lower electronic states and Berry phases (96 atoms): 283 s on 16 vCPUs (AMD EPYC).", "PBEsol single points in our DFT code, with a search for lower electronic states and Berry phases (96 atoms): 100 s on 16 vCPUs (Intel Xeon).", "LDA single points in our DFT code, with a search for lower electronic states and Berry phases (96 atoms): 98 s on 16 vCPUs (AMD EPYC)."]}